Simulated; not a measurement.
{"what": "The passage of one Y atom through monolayer 1T-HfSe₂ with one Se vacancy in the upper face.", "series": ["Metals through monolayer 1T-HfSe₂ with one Se vacancy in the upper face (the metal changes)", "Y through openings in monolayer 1T-HfSe₂ (the opening changes)", "Y through sheets with one chalcogen vacancy in the upper face (the sheet changes)"], "method": "Plane-wave PAW DFT in our DFT code, with a smooth cutoff about 450 eV, Gaussian smearing of 0.01 eV, a dipole correction and a search for lower electronic states at each minimum and top. Structures, and every value that names no other method, are from r²SCAN+rVV10 on Γ alone, at its own lattice constant. The values of HSE06+rVV10, rev-vdW-DF2, RPBE are single points at those structures, and not their own minima or saddles. HSE06's rVV10 has our DFT code's own fitted damping. RPBE has no dispersion. Each value under energies includes the change that r²SCAN+rVV10 gave on a Γ-centred 3×3 k-mesh. The periodic cell is neutral, with one guest, and the sheet free-standing, with no substrate, metal film or field. Energies are static, with no zero-point or thermal terms, and with collinear spin and no spin–orbit coupling.", "search": "The learned potential PET-MAD-S 1.6 proposed the structures: it dropped the atom on up to ten spots of each face (or of one, where they're alike) and put it at 16 random places in the sheet, all within 2.8 Å of the defect's middle, and relaxed 14 ways through, of which 3 had their minima relaxed in DFT. The minima and tops given here were then relaxed in r²SCAN+rVV10, with every atom free and the cell fixed, the tops by a climbing elastic band. The atom was also dropped into the widest channel in r²SCAN+rVV10 itself. The path is the lowest over all those hops, which may be joined through copies by symmetry. Hops that looked far lower than the highest weren't climbed. No path was tried on which the atom stays behind in place of one of the sheet's, so a lower route may exist.", "lab_check": "The barriers are unchecked, as we found no measured one for a metal's passage through a known opening. Against related measurements, mostly on supported sheets or bulk crystals, r²SCAN+rVV10 missed two of our marks. Taking a top under the free atom's energy plus 0.3 eV as passable, it gave 4 of 5 reported outcomes (3 of them inferred with DFT's help), but not the only one that was blocked, Au at bilayer silica. For K on graphene it gave a binding 46% (0.46 eV) stronger, and a height just over 7% lower, than those on graphite, against marks of 25% and 7%. It met our marks on 6 bond lengths in graphene's holes (1.2% off on average; 4 are EXAFS fits of N-doped carbon powders) and on adatoms' sites and magnetism (5 of 6 right, but not Co's site).", "known_errors": "The search can miss a lower path or minimum. A second one, with other random starts and twice the effort, moved 5 of 58 random cases' barriers by over 0.1 eV: one down by 0.4 eV (53%), and four up by 8 to 14%. Another learned potential led DFT to a barrier over 0.1 eV lower in 2 of 27 (by 4 to 5%), and to such a deeper minimum in 1 of 28 (by 7% of its binding). Cells about twice as large moved 10 barriers by 0.05 eV on average (1.5% of their mean, but 45% of the smallest), and their binding energies by up to 7%, though the cases that depend most on the k-mesh weren't among them. In 4 cases VASP, on the same structures, differed by up to 0.02 eV in the barrier (at most 8%) and up to 0.13 eV in the binding energy (29% of that one).", "definitions": "A minimum counts if the guest has pulled none of the sheet's atoms from its place and lies within 3.6 Å of the defect's axis, or else only where no other was found. A landing is the lowest such one that an atom dropped from that side relaxed into, which can lie within the sheet, or at which the proposed paths stopped at over 2.1 Å from the middle on that side, if the way from there has the same top. A barrier is the path's top over that landing, so it leaves out the energy to get away again afterwards. The binding energy is the free atom's and the empty sheet's, less that of the deepest minimum that counts, which needn't lie on the path. A height is over the sheet's middle plane, as that lies about the atom. The solid metal is hcp Y.", "doubts": ["Some of these results are doubtful; see the notes after them."], "empty_sheet": {"cell": "Hf16Se31", "unstrained_lattice_constant_A": 3.755, "faces_are_alike": false, "widest_straight_channel_radius_to_the_nuclei_A": 2.09, "cell_moment_muB": {"r²SCAN+rVV10": 0.0, "HSE06+rVV10": 0.0, "rev-vdW-DF2": 0.0, "RPBE": 0.0}, "highest_filled_and_lowest_empty_level_from_the_upper_vacuum_eV": {"r²SCAN+rVV10": [-4.99, -4.84], "HSE06+rVV10": [-5.04, -4.71]}, "about": "This is the lowest form that was found from starts near the plain cut. One whose atoms have hopped to other sites could be lower.", "largest_move_as_the_opening_relaxed_A": 0.43}, "free_atom_moment_muB": {"r²SCAN+rVV10": 1.0, "HSE06+rVV10": 1.0, "rev-vdW-DF2": 1.0, "RPBE": 1.0}, "outcome": "In r²SCAN+rVV10 the cell's moment is 3 μB at the upper landing and 1 at the top, so the barrier assumes that the spin changes freely on the way.", "energies": {"barrier_from_above_eV": {"r²SCAN+rVV10": 2.39, "HSE06+rVV10": 2.31, "rev-vdW-DF2": 1.95, "RPBE": 2.07}, "barrier_from_below_eV": {"r²SCAN+rVV10": 1.97, "HSE06+rVV10": 1.95, "rev-vdW-DF2": 1.54, "RPBE": 1.69}, "binding_energy_eV": {"r²SCAN+rVV10": 4.41, "HSE06+rVV10": 4.46, "rev-vdW-DF2": 4.3, "RPBE": 3.75}, "top_over_the_free_atom_eV": {"r²SCAN+rVV10": -2.03, "HSE06+rVV10": -2.15, "rev-vdW-DF2": -2.35, "RPBE": -1.68}, "deepest_minimum_over_the_solid_metal_eV": {"r²SCAN+rVV10": -0.08}, "top_over_the_solid_metal_eV": {"r²SCAN+rVV10": 2.31}, "deepest_minimum_over_an_adatom_on_the_perfect_sheet_eV": {"r²SCAN+rVV10": -0.23, "HSE06+rVV10": -0.32, "rev-vdW-DF2": 0.05, "RPBE": -0.01}, "top_over_an_adatom_on_the_perfect_sheet_eV": {"r²SCAN+rVV10": 2.16, "HSE06+rVV10": 1.99, "rev-vdW-DF2": 2.0, "RPBE": 2.06}}, "agreement": {"barrier_from_above": "The 4 functionals span 0.44 eV (18% of r²SCAN+rVV10's value), and agree on the sign.", "binding_energy": "The 4 functionals span 0.71 eV (16% of r²SCAN+rVV10's value), and agree on the sign.", "top_over_the_free_atom": "The 4 functionals span 0.67 eV (33% of r²SCAN+rVV10's value), and agree on the sign."}, "rates": {"about": "log₁₀ of the passages a second of an atom at the upper landing, by Arrhenius's law with an assumed, and not calculated, attempt frequency of 10¹³ per second. It leaves out getting away on the far side, and the atom's leaving by easier ways.", "at_100_C": {"r²SCAN+rVV10": -19.3, "HSE06+rVV10": -18.2, "rev-vdW-DF2": -13.3, "RPBE": -15.0, "spread_in_decades": 5.9}, "at_400_C": {"r²SCAN+rVV10": -4.9, "HSE06+rVV10": -4.3, "rev-vdW-DF2": -1.6, "RPBE": -2.5, "spread_in_decades": 3.3}}, "landing_from_above": {"height_A": 2.46, "nearest_neighbours_A": {"Se": [2.73, 2.74], "Hf": [3.26, 3.28]}, "guest_hirshfeld_moment_muB": 0.41, "guest_bader_charge_e": 1.3, "largest_move_of_a_sheet_atom_A": 0.35, "cell_moment_muB": {"r²SCAN+rVV10": 3.0, "HSE06+rVV10": 3.0, "rev-vdW-DF2": 1.0, "RPBE": 3.0}, "about_the_moments": "On the finer k-mesh r²SCAN+rVV10 gives the cell 1.0 μB, so these moments, and the splitting of any levels, come partly from the coarser one.", "highest_filled_and_lowest_empty_level_from_the_upper_vacuum_eV": {"r²SCAN+rVV10": [-4.33, -4.21], "HSE06+rVV10": [-4.38, -4.1]}}, "landing_from_below": {"height_A": -2.68, "nearest_neighbours_A": {"Se": [2.62, 2.62, 2.62], "Hf": [3.46, 3.46, 3.46]}, "guest_hirshfeld_moment_muB": 0.17, "guest_bader_charge_e": 1.66, "largest_move_of_a_sheet_atom_A": 0.37, "cell_moment_muB": {"r²SCAN+rVV10": 3.0, "HSE06+rVV10": 3.0, "rev-vdW-DF2": 3.0, "RPBE": 3.0}, "about_the_moments": "On the finer k-mesh r²SCAN+rVV10 gives the cell 1.22 μB, so these moments, and the splitting of any levels, come partly from the coarser one.", "highest_filled_and_lowest_empty_level_from_the_upper_vacuum_eV": {"r²SCAN+rVV10": [-5.18, -4.98], "HSE06+rVV10": [-5.25, -4.85]}}, "top_of_the_path": {"height_A": -0.36, "nearest_neighbours_A": {"Se": [2.65, 2.7, 2.75, 3.06], "Hf": [3.04, 3.07, 3.42, 3.81]}, "guest_hirshfeld_moment_muB": 0.05, "guest_bader_charge_e": 1.66, "sheet_bonds_opened": ["Hf–Se from 2.64 to 5.12 Å", "Hf–Se from 2.78 to 4.35 Å"], "sheet_bonds_made": ["Hf–Se from 4.37 to 2.99 Å", "Hf–Se from 4.40 to 3.05 Å"], "largest_move_of_a_sheet_atom_A": 1.35, "cell_moment_muB": {"r²SCAN+rVV10": 1.0, "HSE06+rVV10": 1.0, "rev-vdW-DF2": 1.0, "RPBE": 1.0}, "about_the_moments": "On the finer k-mesh r²SCAN+rVV10 gives the cell 1.44 μB, so these moments, and the splitting of any levels, come partly from the coarser one.", "highest_filled_and_lowest_empty_level_from_the_upper_vacuum_eV": {"r²SCAN+rVV10": [-4.98, -4.74], "HSE06+rVV10": [-5.04, -4.63]}, "energy_of_bending_the_sheet_alone_eV": 4.59}, "lower_minimum_away_from_the_opening": {"under_the_deepest_that_counts_eV": 0.1, "height_A": -2.81, "from_the_axis_A": 3.77, "nearest_neighbours_A": {"Se": [2.62, 2.65, 2.65], "Hf": [3.3, 3.5, 3.55]}}, "path": {"about": "From above to below, in r²SCAN+rVV10, without the finer mesh. Energies count from the landing from above, and the images' include the smearing's entropy.", "steps": [{"minimum_eV": 0.0, "height_A": 2.46, "nearest_neighbours_A": {"Se": [2.73, 2.74], "Hf": [3.26, 3.28]}}, {"hop": "climbed", "top_eV": 1.93, "images_height_A": [2.46, 1.96, 1.48, 1.21, 0.64, 0.37, -0.36, -1.25, -1.64], "images_eV": [0.0, 0.26, 1.22, 1.42, 1.59, 1.8, 1.93, 1.37, 1.07], "images_cell_moment_muB": [3.0, 3.0, 3.0, 1.0, 1.0, 1.0, 1.0, 1.0, 1.0]}, {"minimum_eV": 1.07, "height_A": -1.64, "nearest_neighbours_A": {"Se": [2.65, 2.72, 2.74, 2.82], "Hf": [3.04, 3.71]}}, {"hop": "climbed", "top_eV": 1.63, "images_height_A": [-1.64, -2.55, -2.43, -2.93, -3.05, -3.01, -2.68], "images_eV": [1.07, 1.63, 1.29, 1.3, 0.62, 0.97, 0.22], "images_cell_moment_muB": [1.0, 1.0, 1.0, 1.0, 1.0, 3.0, 3.0], "its_dips_relaxed": [{"minimum_eV": 0.47, "height_A": -3.05, "nearest_neighbours_A": {"Se": [2.67, 2.67, 2.69], "Hf": [3.05]}}]}, {"minimum_eV": 0.22, "height_A": -2.68, "nearest_neighbours_A": {"Se": [2.62, 2.62, 2.62], "Hf": [3.46, 3.46, 3.46]}}], "crosses_this_far_from_the_axis_A": 1.3, "higher_paths_tops_eV": [2.03]}, "structures": {"about": "Cartesian positions in Å, from r²SCAN+rVV10, of the guest and of 24 of the sheet's atoms about its way.", "cell": [[15.019, 0.0, 0.0], [-7.51, 13.007, 0.0], [0.0, 0.0, 17.0]], "empty": ["Hf -2.17 1.26 -0.26", "Se -1.81 -1.05 -1.49", "Hf -3.79 4.41 0.06", "Se -1.87 3.17 1.50", "Se -3.93 2.27 -1.70", "Hf 0.00 -2.51 -0.26", "Se 1.81 -3.20 1.50", "Se 0.00 -4.53 -1.70", "Hf 2.18 1.26 -0.26", "Se 3.68 0.04 1.50", "Se 1.81 -1.05 -1.49", "Hf 0.00 4.35 0.00", "Se 1.87 3.17 1.50", "Se 0.00 2.10 -1.49", "Se -1.89 5.42 -1.53", "Hf 3.77 -2.18 0.00", "Se 3.93 2.27 -1.70", "Hf -5.71 1.07 0.06", "Se -3.68 0.04 1.50", "Se -5.64 -1.08 -1.53", "Hf -1.92 -5.48 0.06", "Hf -3.77 -2.18 0.00", "Se -1.81 -3.20 1.50", "Se -3.75 -4.35 -1.53"], "landing_from_above": ["Y -1.06 -0.58 2.21", "Hf -1.91 1.12 -0.43", "Se -1.96 -1.13 -1.80", "Hf -3.77 4.33 0.09", "Se -1.78 3.02 1.48", "Se -3.91 2.24 -1.63", "Hf 0.02 -2.22 -0.42", "Se 1.74 -3.06 1.48", "Se -0.01 -4.50 -1.62", "Hf 2.00 1.16 -0.23", "Se 3.61 0.01 1.52", "Se 1.95 -1.06 -1.70", "Hf 0.00 4.36 -0.02", "Se 1.82 3.12 1.53", "Se 0.06 2.21 -1.70", "Se -1.91 5.41 -1.50", "Hf 3.77 -2.18 -0.03", "Se 3.86 2.23 -1.57", "Hf -5.66 1.10 0.04", "Se -3.63 0.02 1.50", "Se -5.68 -1.05 -1.54", "Hf -1.87 -5.45 0.05", "Hf -3.80 -2.19 -0.11", "Se -1.79 -3.13 1.51", "Se -3.75 -4.39 -1.54"], "landing_from_below": ["Y 0.00 0.00 -2.80", "Hf -1.93 1.11 -0.15", "Se -2.07 -1.20 -1.72", "Hf -3.75 4.35 0.04", "Se -1.83 3.14 1.51", "Se -3.78 2.18 -1.61", "Hf 0.00 -2.23 -0.15", "Se 1.81 -3.15 1.51", "Se 0.00 -4.36 -1.61", "Hf 1.93 1.11 -0.15", "Se 3.64 0.01 1.51", "Se 2.07 -1.19 -1.72", "Hf 0.00 4.42 0.02", "Se 1.83 3.15 1.51", "Se 0.00 2.39 -1.72", "Se -1.90 5.44 -1.54", "Hf 3.83 -2.21 0.02", "Se 3.78 2.18 -1.61", "Hf -5.64 1.07 0.04", "Se -3.64 0.01 1.51", "Se -5.66 -1.07 -1.54", "Hf -1.90 -5.42 0.04", "Hf -3.83 -2.21 0.02", "Se -1.81 -3.15 1.51", "Se -3.76 -4.37 -1.54"], "top_of_the_path": ["Y -1.26 -0.12 -0.64", "Hf -2.70 2.46 0.03", "Se -1.90 -1.94 -2.46", "Hf -3.94 4.96 0.85", "Se -1.98 3.66 2.30", "Se -3.76 1.87 -2.20", "Hf 0.11 -2.87 -0.73", "Se 1.68 -3.07 1.39", "Se 0.03 -5.03 -2.00", "Hf 2.19 1.33 0.07", "Se 3.81 0.03 1.56", "Se 1.62 -0.81 -1.41", "Hf 0.01 4.50 0.79", "Se 2.04 3.19 1.91", "Se -0.13 2.33 -0.84", "Se -2.00 5.22 -0.90", "Hf 3.70 -2.17 -0.01", "Se 3.80 2.29 -1.53", "Hf -5.55 0.91 -0.59", "Se -3.51 -0.02 0.94", "Se -5.76 -1.31 -1.99", "Hf -1.80 -5.56 -0.08", "Hf -3.77 -2.45 -0.63", "Se -1.78 -3.08 1.04", "Se -3.84 -4.77 -1.72"]}, "notes_on_the_results": {"doubts": ["The finer k-mesh moved r²SCAN+rVV10's barrier from 1.93 to 2.39 eV, so it probably depends on the cell's size too. On that mesh the guest leaves a band partly filled, which at this coverage costs an energy that a lone atom wouldn't pay."]}, "run_times": ["relaxation with r²SCAN+rVV10 in our DFT code (3 atoms): 8 s on 8 vCPUs (AMD EPYC).", "starting structures, relaxed by the learned potential PET-MAD-S 1.6 (47 atoms): 27 s on 4 vCPUs (AMD EPYC).", "r²SCAN+rVV10 relaxations in our DFT code, with searches for lower electronic states, 26 runs (47 to 48 atoms): 92 to 1,557 s each on 16 vCPUs (AMD EPYC, Intel Xeon).", "a search for resting places and paths, by the learned potential PET-MAD-S 1.6 (48 atoms): 643 s on 8 vCPUs (Intel Xeon).", "r²SCAN+rVV10 climbing elastic band in our DFT code, with a search for lower electronic states at its top, 7 runs (48 atoms): 902 to 3,107 s each on 16 vCPUs (AMD EPYC, Intel Xeon).", "single points in our DFT code, with searches for lower electronic states, by r²SCAN+rVV10, rev-vdW-DF2, RPBE, 5 runs (1 to 48 atoms): 77 to 3,080 s each on 16 vCPUs (AMD EPYC, Intel Xeon).", "HSE06+rVV10 single point in our DFT code, started from r²SCAN+rVV10's, with searches for lower electronic states, 3 runs (48 atoms): 55 to 76 s each on one H100.", "single points in our DFT code, with searches for lower electronic states, by r²SCAN+rVV10 (47 atoms): 228 s on 16 vCPUs (Intel Xeon).", "HSE06+rVV10 single point in our DFT code, started from r²SCAN+rVV10's, with searches for lower electronic states, 2 runs (1 to 47 atoms): 18 to 49 s each on one H200.", "r²SCAN+rVV10 relaxation of the solid metal in our DFT code (2 atoms): 39 s on 8 vCPUs (AMD EPYC)."]}